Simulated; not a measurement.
{"formula": "AlSiAsS", "space_group": "P3m1", "property": "large polarons", "method": {"name": "r²SCAN+rVV10, by Fröhlich's model and Feynman's solution of it, from the band masses, the Born charges and the vibrations at Γ, with the response to a field in r²SCAN", "program": "dft", "known_error": "In our tests on six simple semiconductors and halides, the electrons' coupling lay within 20% of the value that follows from measurements in five (listed by Devreese, arXiv:cond-mat/0004497) and was half of it in CuCl (whose measured phonon we took from memory), and holes, edges of d or f bands and compounds of Pb, Bi or Po weren't tested."}, "notes": ["Spin–orbit coupling is left out. Where an edge is made of the levels of As, other than s levels, it can change that carrier's mass severalfold, and the other values change with the mass.", "Masses are in electron masses, at the polar phonons' energy from each band edge, and α is the Fröhlich coupling. The model leaves out short-range forces, which can trap a carrier whatever its α.", "The remaining notes are on the crystal's structure and ground state.", "The gap in r²SCAN+rVV10 is typically 20 to 30% too narrow, by our tests."], "caution": "Some of these results are doubtful; see the notes after them.", "structure": {"cell": {"a": 3.641, "c": 7.882}, "sites": [["Al", "1a", 0, 0, 0], ["Si", "1a", 0, 0, 0.3082], ["As", "1b", "1/3", "2/3", 0.4474], ["S", "1c", "2/3", "1/3", 0.8759]], "relaxed_in": "r²SCAN+rVV10", "starting_structure": "a calculated one from the Alexandria database"}, "values": {"electron_frohlich_coupling": 0.257, "electron_polaron_binding_meV": 13, "electron_polaron_mass_m_e": 0.56, "hole_frohlich_coupling": 0.32, "hole_polaron_binding_meV": 16, "hole_polaron_mass_m_e": 0.6, "mean_longitudinal_polar_phonon_meV": 51}, "ground_state": {"method": "r²SCAN+rVV10", "program": "dft", "energy_above_hull_meV_per_atom": 102, "magnetic_order": "none"}, "notes_on_the_results": {"notes": ["ε∞ is 7.09 and ε₀ is 8.31, and 1/ε∞ − 1/ε₀, as a mean over directions, is 0.0200. The longitudinal polar modes that screen most lie at about 50 meV.", "Electrons, at L: the conductivity mass is 0.53, and α uses ⟨√m⟩² = 0.60. Summed over the polar modes, α is 0.26, and with a mean phonon of 51 meV the length √(ħ/2mω) is 11.1 Å. The polaron is bound by 13.1 meV, and its mass is 0.56. With the band's anisotropy, the coupling is taken to add to the polaron's mass as α = 0.29 would in a round band. By direction and band, the masses run from about 0.29 to 1.4 or more, so one mass stands for them only roughly.", "Holes, at A: the conductivity mass is 0.55, and α uses ⟨√m⟩² = 0.90. Summed over the polar modes, α is 0.32, and with a mean phonon of 51 meV the length √(ħ/2mω) is 9.1 Å. The polaron is bound by 16.3 meV, and its mass is 0.60. With the band's anisotropy, the coupling is taken to add to the polaron's mass as α = 0.54 would in a round band. By direction and band, the masses run from about 0.18 to 3.0 or more, so one mass stands for them only roughly.", "With so narrow a calculated gap, ε∞ and a light band's mass can be far off, and the polarons' values with them."]}, "run_times": {"this_property": ["r²SCAN+rVV10 finite-difference Γ-point phonons with their ground state (4 atoms, 243 k-points): 20 s on 16 vCPUs (Intel Xeon).", "r²SCAN DFPT permittivity and Born charges with their ground state (4 atoms, 243 k-points, further k-points of its own for the field's response): 28 s on 4 vCPUs (AMD EPYC).", "r²SCAN+rVV10 single point with band energies, 2 runs (4 atoms, 144 k-points): 7 s (bands at 56 k-points) and 9 s (bands at 98 k-points) on 4 vCPUs (Intel Xeon).", "Together these used 8.3 vCPU-minutes."]}}